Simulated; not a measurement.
{"formula": "CoGe13Si17P", "space_group": "Pm", "property": "magnetic ground state among collinear orders", "method": {"name": "r²SCAN", "program": "dft", "known_error": "On metals of V to Ni other than oxides and halides in our tests, it told rightly whether a magnet has a net moment or is an antiferromagnet in 82 of 96, made strong magnets' net moments 14% too large on average, and gave moments to 13 of 22 that have no magnetic order. Its competing phases and elements may have used any of our builds. Put on one zero, their energies agreed within 0.13 meV per atom in nine of ten, but about one magnetic run in fifty ended in another state."}, "notes": ["The moments are spins alone, and a site's is that within a sphere whose radius is about 0.4 of its atom's shortest bond.", "A label such as Si5 counts that element's sites, in the structure's order.", "r²SCAN puts the magnetic metals Cr, Fe and Co too low in energy beside many of their compounds, so one that has been made can seem unstable, most of all where that element is among its competing phases.", "Plain r²SCAN's moments in the antiferromagnetic metals that we tested were about right where the measured ones are large, but 1 to 2 μB too high where those are about 2 μB or less. Plain r²SCAN also gives moments, small or large, to many metals that have no magnetic order."], "caution": "Some of these results are doubtful; see the notes after them.", "structure": {"cell": {"a": 5.504, "b": 3.891, "c": 31.073, "beta": 90.73}, "sites": [["Co", "1a", 0.0013, 0, 0], ["Ge", "1a", 0.0381, 0, 0.7572], ["Ge", "1a", 0.0312, 0, 0.5063], ["Ge", "1a", 0.0118, 0, 0.2525], ["Ge", "1a", 0.2916, 0, 0.8225], ["Ge", "1a", 0.255, 0, 0.1869], ["Ge", "1a", 0.2741, 0, 0.4409], ["Ge", "1a", 0.2921, 0, 0.693], ["Ge", "1b", 0.4866, 0.5, 0.0642], ["Ge", "1b", 0.5061, 0.5, 0.3176], ["Ge", "1b", 0.5428, 0.5, 0.9461], ["Ge", "1b", 0.5545, 0.5, 0.8204], ["Ge", "1b", 0.768, 0.5, 0.5062], ["Ge", "1b", 0.7494, 0.5, 0.2523], ["Si", "1a", -0.0073, 0, 0.1241], ["Si", "1a", 0.0112, 0, 0.3786], ["Si", "1a", 0.031, 0, 0.6305], ["Si", "1a", 0.0473, 0, 0.8863], ["Si", "1a", 0.2256, 0, 0.06], ["Si", "1a", 0.2546, 0, 0.317], ["Si", "1a", 0.2826, 0, 0.5698], ["Si", "1b", 0.5263, 0.5, 0.57], ["Si", "1b", 0.5258, 0.5, 0.4415], ["Si", "1b", 0.5066, 0.5, 0.1882], ["Si", "1b", 0.5448, 0.5, 0.6932], ["Si", "1b", 0.7873, 0.5, 0.7559], ["Si", "1b", 0.7493, 0.5, 0.1269], ["Si", "1b", 0.7689, 0.5, 0.3799], ["Si", "1b", 0.7865, 0.5, 0.6311], ["Si", "1b", 0.8026, 0.5, 0.8842], ["Si", "1b", 0.8004, 0.5, 0.0105], ["P", "1a", 0.2751, 0, 0.9484]], "relaxed_in": "r²SCAN", "starting_structure": "a calculated one from the Open Quantum Materials Database"}, "values": {"magnetic_order": "antiferromagnetic", "kind_of_order_is_decided_in_this_method": true, "net_moment_μB_per_formula_unit": 0.0, "site_moments_μB": {"Co": [0.96, -0.96], "Si5": [0.05, -0.05]}, "list_of_orders": [{"order": "the ground state's order (spins opposed in all of the Co–Co pairs at 3.89 Å, none at 5.50 Å and none at 31.11 Å)", "energy_meV_per_magnetic_atom": -31}, {"order": "spins opposed in all of the Co–Co pairs at 3.89 Å, none at 5.50 Å and all at 31.11 Å", "energy_meV_per_magnetic_atom": -29}, {"order": "spins opposed in all of the Co–Co pairs at 3.89 Å, all at 5.50 Å and none at 31.11 Å", "energy_meV_per_magnetic_atom": -20}, {"order": "spins opposed in all of the Co–Co pairs at 3.89 Å, all at 5.50 Å and all at 31.11 Å", "energy_meV_per_magnetic_atom": -20}, {"order": "parallel spins", "energy_meV_per_magnetic_atom": 0}]}, "ground_state": {"method": "r²SCAN", "program": "dft", "energy_above_hull_meV_per_atom": 87}, "notes_on_the_results": {"notes": ["By their coarse meshes of k-points, the list's energies can be several meV off.", "Spins are opposed in all of the Co–Co pairs at 3.89 Å and in none at 5.50 Å. The spins form alternating (010) layers, 3.9 Å apart.", "This is the lowest state found from nine collinear starts. The list's distances and energies, per Co, are from rougher runs with fewer k-points, on the structure relaxed from parallel spins. With the two compared states relaxed and with the full k-points, this state lies 35 meV per Co below parallel spins. The list leaves out further states, from +0.2 up."]}}